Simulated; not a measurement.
{"formula": "W2C", "space_group": "P-31m", "property": "surface energy and work function", "of": {"face": "(1 1 -2 1)", "terminations": ["C, with 3 W at 0.96 Å beneath it as cut", "3 W, with 2 C at 0.18 Å beneath it as cut"]}, "method": {"name": "r²SCAN on a slab", "program": "dft", "known_error": "In our r²SCAN tests, work functions were 0.2 eV too low on average and up to 0.7 (37 faces of 16 crystals), and five elements' mean surface energies within 21% of measurement; compounds' are untested."}, "notes": ["The surface stress is rough: in our test on one face of a metal, it went from 0.8 to 1.9 N/m with the mesh and the thickness.", "The cut breaks 42.8 W–W (2.92 to 3.02 Å) and 14.3 W–C (2.10 to 2.12 Å) bonds per nm², for the two new faces together.", "The slab's two sides differ, so its energy and stress are their means, and any pair of numbers is in the order of the terminations.", "The slab is bare and stoichiometric. A learned potential (PET-OMat) chose its cut and starting positions, from which r²SCAN relaxed it, with its middle held. A reconstruction may have been missed, and no other thickness was tried.", "The values leave out spin–orbit coupling."], "caution": "The crystal's structure or ground state is in some doubt; see the notes after the results.", "structure": {"cell": {"a": 5.226, "c": 4.744}, "sites": [["W", "6k", 0.3321, 0, 0.2476], ["C", "1a", 0, 0, 0], ["C", "2d", "1/3", "2/3", 0.5]], "relaxed_in": "r²SCAN", "starting_structure": "a calculated one from the Open Quantum Materials Database", "slab": {"atoms": 45, "thickness_A": 11.4, "surface_cell": {"a": 7.06, "b": 7.06, "gamma": 79.8}}}, "values": {"mean_surface_energy_J_per_m2": 2.52, "work_function_eV": [4.77, 4.74], "mean_tensile_surface_stress_averaged_over_directions_N_per_m": 2.5, "outer_atoms_move_out_from_slab_middle_A": [{"C": -0.23}, {"W": -0.22}]}, "measured": ["Measured on W2C (phase not stated): work function 4.58 eV (Richardson constant 190 A/cm2K2).", "Measured on W2C (phase not stated): work function 4.58 eV (thermionic emission).", "Measured on W2C (phase not stated): work function 4.58 eV (Richardson value, A = 190 A/cm2K2, thermionic emission).", "Measured on W2C (phase not stated): work function 3.8 eV."], "ground_state": {"method": "r²SCAN", "program": "dft", "energy_above_hull_meV_per_atom": 127, "magnetic_order": "none"}, "notes_on_the_results": {"notes": ["Another cut of this face gives 2.49 J/m².", "The remaining notes are on the crystal's structure and ground state.", "Another structure of this formula, one from the Materials Project in space group Pbcn, lies 16 meV per atom below the crystal."]}, "run_times": {"this_property": ["The learned potential PET-OMat, first guess at the structure, which DFT may not use (9 atoms): 7 s on 4 vCPUs (Intel Xeon).", "The learned potential PET-OMat, screening and relaxations of candidate slabs, 3 runs (at most 112 atoms): from 59 s (1 face) to 4.2 min (12 faces) on 16 vCPUs (AMD EPYC), summing to 6.5 min.", "r²SCAN relaxation in a fixed cell, 6 runs (cell with vacuum): from 18 s (27 atoms, 49 k-points, 6 steps) to 2.1 min (90 atoms, 18 k-points, 7 steps) on 16 vCPUs (AMD EPYC), summing to 5.6 min.", "r²SCAN single point, 12 runs: from 9 s (9 atoms, 1,694 k-points) to 3.3 min (18 atoms, 928 k-points) on 16 vCPUs, summing to 12 min.", "Together these used 6.3 vCPU-hours.", "These runs were for 6 cuts of its faces together."]}}